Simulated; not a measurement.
{"material": "HfO2 with Y on 6.25% of the cation sites, Si on 3.12% of the cation sites and compensating vacancies on 1.56% of the O sites, stress-free", "series": ["Fluorite oxides with 2 Y on cation sites, 1 Si on cation sites and 1 anion vacancy, in a cell of 32 formula units, stress-free: the host changes", "HfO2 with 2 X on cation sites, 1 Si on cation sites and 1 anion vacancy, in a cell of 32 formula units, stress-free: the element X changes", "HfO2 with 2 Y on cation sites, 1 X on cation sites and 1 anion vacancy, in a cell of 32 formula units, stress-free: the element X changes", "HfO2 with 2n Y on cation sites, n Si on cation sites and n anion vacancies, in a cell of 32 formula units, stress-free: the number n changes"], "method": "Plane-wave PAW DFT in our DFT code, with static nuclei, in a neutral periodic cell of 32 formula units, Hf29Y2SiO63. Structures were searched with the learned potential PET-MAD, which also proposed the steps, and relaxed on r²SCAN+rVV10's forces at the k-point (¼, ¼, ¼). Values in r²SCAN, PBEsol and LDA are each relaxed again in that functional, on its own lattice, and HSE06's are single points on the r²SCAN+rVV10 structures. Energies, gaps and charges are taken on four k-points that include Γ, after a search for lower electronic states, which also tries spin in the main method, and in the others if the gap is narrow. A gap is between the last filled and the first empty level there, a defect's included. The smooth cutoff is centred at 570 eV, or 510 eV in HSE06. The cell's edges are free and its angles held. The polar phase's long axis is a, its polar and spacer layers alternate along b, and its polar axis is c. Space groups are those of the pure oxides. The starting state was tested for a plateau by relaxing its atoms further, towards 0.001 eV/Å, and then its cell if they moved, and any fall of over 0.5 meV per formula unit was kept. The reversed states and any minimum on a route weren't tested so. The cations are in one fixed quasi-random arrangement. Coordinations are Hoppe's effective ones, with their weighted bond lengths. The dopants' and vacancies' sites aren't searched again in the reversed state, so it can differ in energy. Uniform reversal is a climbing elastic band on which the rows of anions along c are held in step, as is the ions' net shift along a and b. The atoms are otherwise free. A barrier is its top over the starting state. That top wasn't tested for a second unstable direction, so a lower way may lie beside it. The polarisation is half the charge that a reversal moves along c, by Berry phases. Those phases, and the images' and the reversed state's energies, are at (¼, ¼, ¼). The steepest slope is the field along c at which the band's own path would run downhill throughout. Nothing is relaxed in a field, so it only estimates the intrinsic coercive field. Real films switch by nuclei and moving walls, at lower fields. The free path holds no atoms, and its barrier depends on the cell's size. It was searched with PET-MAD, on which its way between the saddles rests. The other methods have only the saddle that is highest in the main one.", "known_errors": ["The checks against measurements give mean differences, for r²SCAN+rVV10 unless another method is named. Our marks were set beforehand. A value's is in brackets, and changes between compositions or stresses have to be within 50% of their size, with 80% going the right way.", "The polarisation by the tetragonal route, against spontaneous ones inferred from Y-doped HfO2 films: 12% off on 3 values (mark 20%). This met our marks.", "That polarisation, against √3 times the remanent one of (111) HfO2 films with Ce, Y or Zr: 2.1 times as large on 5 values (mark 20%); the changes are 46% off; 2 of 2 go the right way. This missed our marks. A remanent value counts only the part of a film that is polar and switches.", "The steepest slope of a uniform reversal's energy against its polarisation, on the route where it's least, against the coercive fields along c of (111) HfO2 films with Ce, Y or Zr: 7.7 times as large on 5 values (mark 50%). This missed our marks. Films switch by nuclei and moving walls.", "Barriers have no measured values. Other dopants weren't checked, nor the effects of vacancies or strain.", "VASP's r²SCAN+rVV10 differs by 4% on 22 barriers (of 74 meV per formula unit on average).", "In undoped crystals, on 24 barriers (of 106 meV per formula unit on average), the differences from the RPA are 5% for r²SCAN+rVV10, 7% for r²SCAN, 5% for PBEsol, 9% for LDA and 12% for HSE06.", "The free path is searched twice, the second time harder, and the lower sound one is kept. ", "Our DFT code warns that the Berry phases' mesh is coarse, but 2×2×4 k-points changed 15 polarisations by 0.3% at most.", "Another quasi-random arrangement of the dopants changed 48 uniform barriers by 11% on average, and 37 meV per formula unit at most."], "doubts": ["Some of these results are doubtful; see the notes after them."], "starting_state": {"r²SCAN+rVV10": {"a_b_c_A": [5.238, 5.037, 5.067], "volume_per_cation_site_A3": 33.43, "by_element": {"Y": {"coordination": 6.7, "bond_A": 2.257, "bader_charge_e": 2.25}, "Hf": {"coordination": 6.6, "bond_A": 2.125, "bader_charge_e": 2.73}, "Si": {"coordination": 4.0, "bond_A": 1.678, "bader_charge_e": 3.3}, "O": {"coordination": 3.2, "bond_A": 2.099, "bader_charge_e": -1.38}}, "mean_anion_shifts_from_fluorite_A": {"tetragonal_along_a": 0.339, "polar_along_c": 0.253, "antipolar_along_c": 0.246}}, "gap_eV": {"r²SCAN+rVV10": 4.47, "HSE06": 5.59}}, "uniform_reversal": {"by the tetragonal structure": {"motion": "The threefold oxygens go back through their fluorite sites, and the same layers end polar.", "barrier_meV_per_formula_unit": {"r²SCAN+rVV10": 58.2, "r²SCAN": 56.9, "PBEsol": 55.3, "LDA": 53.4, "HSE06": 56.2}, "polarisation_uC_per_cm2": {"r²SCAN+rVV10": 45.3, "r²SCAN": 43.8, "PBEsol": 46.2, "LDA": 48.3}, "steepest_slope_as_a_field_there_and_back_MV_per_cm": {"r²SCAN+rVV10": [11.4, 7.9], "r²SCAN": [11.4, 8.1], "PBEsol": [11.1, 8.2], "LDA": [10.2, 7.4]}, "reversed_state's_energy_meV_per_formula_unit": {"r²SCAN+rVV10": 39.9, "r²SCAN": 40.5, "PBEsol": 34.3, "LDA": 33.7}, "r²SCAN+rVV10": {"band": "It began as a straight one by the undistorted tetragonal structure, since a band by way of the relaxed tetragonal minimum was higher.", "anions'_mean_travel_against_the_cations_A": 0.492, "effective_charge_of_an_anion_over_that_travel_e": -1.95, "images": {"charge_switched_uC_per_cm2": [0.0, 5.2, 10.8, 17.5, 25.6, 34.7, 46.3, 56.1, 65.0, 73.7, 79.6, 85.4, 90.7], "energy_meV_per_formula_unit": [0.0, 5.7, 18.7, 30.4, 33.5, 28.5, 28.2, 40.3, 53.1, 58.2, 52.9, 43.8, 39.9], "largest_force_left_eV_per_A": 0.06}}, "top": {"r²SCAN+rVV10": {"a_b_c_A": [5.227, 5.064, 5.058], "volume_per_cation_site_A3": 33.47, "by_element": {"Y": {"coordination": 6.9, "bond_A": 2.281, "bader_charge_e": 2.26}, "Hf": {"coordination": 6.3, "bond_A": 2.119, "bader_charge_e": 2.73}, "Si": {"coordination": 4.0, "bond_A": 1.7, "bader_charge_e": 3.29}, "O": {"coordination": 3.1, "bond_A": 2.098, "bader_charge_e": -1.38}}, "mean_anion_shifts_from_fluorite_A": {"tetragonal_along_a": 0.31, "polar_along_c": -0.142, "antipolar_along_c": -0.134}}, "gap_eV": {"r²SCAN+rVV10": 4.29, "HSE06": 5.41}}}, "with the layers changing roles": {"motion": "The spacer layers turn polar as the polar ones turn into spacers. Halfway is the Pbcn structure, or the tetragonal one where the antipolar shift vanishes.", "barrier_meV_per_formula_unit": {"r²SCAN+rVV10": 99.4, "r²SCAN": 70.4, "PBEsol": 95.2, "HSE06": 57.8}, "HSE06_along_the_band": {"about": "The r²SCAN+rVV10 top is image 5, where the start is 0. HSE06 was run on each inner image whose r²SCAN+rVV10 energy over the start is positive and exceeds 80% of HSE06's at that top, and its highest counts as its top. Its own path wasn't relaxed.", "energy_by_image_meV_per_formula_unit": {"2": 30.4, "3": 51.4, "4": 57.8, "5": 51.8, "6": 44.9, "7": 48.0, "8": 57.2, "9": 55.6, "10": 42.4, "the band's end": 23.2}}, "another_way": "In r²SCAN+rVV10 this band keeps an antipolar shift halfway, as the Pbcn structure does. A second band to the same state, begun by the tetragonal structure, has a barrier of 47.7 meV per formula unit. So this route's other values aren't for the lowest way to that state. It's also under the other routes' barriers to reversal.", "polarisation_uC_per_cm2": {"r²SCAN+rVV10": 44.1, "r²SCAN": 42.3, "PBEsol": 44.7, "LDA": 47.3}, "steepest_slope_as_a_field_there_and_back_MV_per_cm": {"r²SCAN+rVV10": [17.2, 12.3], "r²SCAN": [14.2, 9.3], "PBEsol": [16.3, 12.0]}, "reversed_state's_energy_meV_per_formula_unit": {"r²SCAN+rVV10": 25.1, "r²SCAN": 23.7, "PBEsol": 21.4, "LDA": 22.9}, "no_field": "In LDA the band takes another way, or is too irregular for one.", "antipolar_shift_near_halfway_A": {"r²SCAN+rVV10": 0.32, "r²SCAN": 0.33, "PBEsol": 0.32, "LDA": 0.03}, "r²SCAN+rVV10": {"anions'_mean_travel_against_the_cations_A": 0.482, "effective_charge_of_an_anion_over_that_travel_e": -1.94, "images": {"charge_switched_uC_per_cm2": [0.0, 8.8, 19.0, 28.5, 36.4, 42.7, 43.7, 46.0, 53.5, 62.8, 73.2, 83.1, 88.3], "energy_meV_per_formula_unit": [0.0, 13.7, 46.7, 78.8, 96.1, 99.4, 99.1, 99.1, 95.8, 81.0, 56.3, 34.0, 25.1], "largest_force_left_eV_per_A": 0.04}}, "top": {"r²SCAN+rVV10": {"a_b_c_A": [5.551, 4.999, 5.153], "volume_per_cation_site_A3": 35.75, "by_element": {"Y": {"coordination": 5.8, "bond_A": 2.217, "bader_charge_e": 2.26}, "Hf": {"coordination": 5.7, "bond_A": 2.078, "bader_charge_e": 2.73}, "Si": {"coordination": 4.0, "bond_A": 1.667, "bader_charge_e": 3.31}, "O": {"coordination": 2.8, "bond_A": 2.057, "bader_charge_e": -1.38}}, "mean_anion_shifts_from_fluorite_A": {"tetragonal_along_a": 0.492, "polar_along_c": 0.023, "antipolar_along_c": 0.31}}, "gap_eV": {"r²SCAN+rVV10": 4.71, "HSE06": 5.82}}}, "across the cation planes": {"motion": "The threefold oxygens go on through a plane of cations, by the Pbcm structure. That moves charge the opposite way to the other two routes.", "barrier_meV_per_formula_unit": {"r²SCAN+rVV10": 150.7, "r²SCAN": 164.1, "PBEsol": 147.5, "LDA": 142.1, "HSE06": 179.6}, "polarisation_uC_per_cm2": {"r²SCAN+rVV10": 71.1, "r²SCAN": 71.7, "PBEsol": 70.4, "LDA": 70.3}, "steepest_slope_as_a_field_there_and_back_MV_per_cm": {"r²SCAN+rVV10": [20.5, 22.2], "r²SCAN": [21.7, 24.4], "PBEsol": [21.2, 21.5], "LDA": [21.7, 21.3]}, "reversed_state's_energy_meV_per_formula_unit": {"r²SCAN+rVV10": 10.7, "r²SCAN": 9.9, "PBEsol": 9.2, "LDA": 10.0}, "r²SCAN+rVV10": {"anions'_mean_travel_against_the_cations_A": 0.742, "effective_charge_of_an_anion_over_that_travel_e": -2.03, "images": {"charge_switched_uC_per_cm2": [0.0, 7.4, 17.0, 25.7, 36.9, 54.0, 74.9, 90.0, 104.5, 117.1, 125.1, 134.5, 142.1], "energy_meV_per_formula_unit": [0.0, 18.0, 42.7, 79.5, 110.2, 137.2, 150.8, 142.3, 118.7, 87.0, 51.0, 28.3, 10.7], "largest_force_left_eV_per_A": 0.04}}, "top": {"r²SCAN+rVV10": {"a_b_c_A": [5.243, 4.983, 4.989], "volume_per_cation_site_A3": 32.58, "by_element": {"Y": {"coordination": 6.6, "bond_A": 2.274, "bader_charge_e": 2.24}, "Hf": {"coordination": 6.3, "bond_A": 2.118, "bader_charge_e": 2.71}, "Si": {"coordination": 4.7, "bond_A": 1.735, "bader_charge_e": 3.31}, "O": {"coordination": 3.0, "bond_A": 2.092, "bader_charge_e": -1.37}}, "mean_anion_shifts_from_fluorite_A": {"tetragonal_along_a": 0.375, "polar_along_c": 0.634, "antipolar_along_c": 0.633}}, "gap_eV": {"r²SCAN+rVV10": 4.22, "HSE06": 5.33}}}}, "easiest_uniform_route": {"r²SCAN+rVV10": "with the layers changing roles", "note": "r²SCAN+rVV10 counts the second band with the layers changing roles. The other methods have only the first bands."}, "lowest_free_path_found": {"search": "PET-MAD relaxed 14 paths, towards 3 reversed states. The one that was kept, by its r²SCAN+rVV10 top, began as the route with the layers changing roles, taken as a moving front. It has 1 high summit in PET-MAD, of which r²SCAN+rVV10 refined 1. No path began from the second, lower band with the layers changing roles, which might have led to a lower one.", "barrier_meV_per_formula_unit": {"r²SCAN+rVV10": 32.8, "HSE06": 26.1}, "r²SCAN+rVV10": {"barrier_eV_per_cell": 1.05, "barrier_over_the_lowest_uniform_one": 0.69, "rows_of_oxygen_at_the_top": {"under a fifth of the way": 2, "on their way": 8, "over four fifths of the way": 6}}, "top": {"r²SCAN+rVV10": {"a_b_c_A": [5.217, 5.081, 5.08], "volume_per_cation_site_A3": 33.66, "by_element": {"Y": {"coordination": 6.9, "bond_A": 2.278, "bader_charge_e": 2.26}, "Hf": {"coordination": 6.3, "bond_A": 2.119, "bader_charge_e": 2.73}, "Si": {"coordination": 4.0, "bond_A": 1.66, "bader_charge_e": 3.3}, "O": {"coordination": 3.1, "bond_A": 2.097, "bader_charge_e": -1.38}}, "mean_anion_shifts_from_fluorite_A": {"tetragonal_along_a": 0.303, "polar_along_c": -0.098, "antipolar_along_c": 0.13}}, "gap_eV": {"r²SCAN+rVV10": 4.85, "HSE06": 6.03}}}, "changes": {"from": "HfO2, stress-free", "the barrier to uniform reversal by the tetragonal structure, in meV per formula unit": {"r²SCAN+rVV10": -27.4, "r²SCAN": -27.7, "PBEsol": -24.5, "LDA": -25.5, "HSE06": -24.0, "methods_agree_on_the_sign": "yes"}, "the barrier to uniform reversal with the layers changing roles, in meV per formula unit": {"r²SCAN+rVV10": 6.6, "r²SCAN": 4.9, "PBEsol": 4.9, "HSE06": 5.8, "methods_agree_on_the_sign": "yes among these, but there is no value in LDA"}, "the barrier to uniform reversal across the cation planes, in meV per formula unit": {"r²SCAN+rVV10": -17.0, "r²SCAN": -17.9, "PBEsol": -23.0, "LDA": -24.1, "HSE06": -20.5, "methods_agree_on_the_sign": "yes"}, "the barrier on the lowest free path found, in meV per formula unit": {"methods_agree_on_the_sign": "yes among these, but there is no value in r²SCAN, PBEsol and LDA", "note": "The two paths lead to different reversed states, by different routes, which the methods can rank differently."}, "the polarisation that reverses by the tetragonal structure, in μC/cm²": {"r²SCAN+rVV10": -8.6, "r²SCAN": -8.4, "PBEsol": -8.2, "LDA": -8.6, "methods_agree_on_the_sign": "yes"}, "the polarisation that reverses across the cation planes, in μC/cm²": {"r²SCAN+rVV10": 2.9, "r²SCAN": 2.4, "PBEsol": 2.7, "LDA": 2.9, "methods_agree_on_the_sign": "yes"}}, "r²SCAN+rVV10_structure_at_the_top_by_the_tetragonal_structure": {"cell_A": [[10.453, 0.0, 0.0], [0.0, 10.128, 0.0], [0.0, 0.0, 10.117]], "fractional_positions": {"Y": "0.0055 0.0036 0.0224; 0.4841 0.4946 0.5167", "Hf": "0.9940 0.0077 0.5313; 0.9946 0.2463 0.2849; 0.0128 0.2449 0.7735; 0.9894 0.5114 0.0124; 0.9844 0.5105 0.5369; 0.0038 0.7485 0.2830; 0.0142 0.7490 0.7766; 0.2518 0.0041 0.2710; 0.2646 0.0061 0.7717; 0.2636 0.2473 0.0159; 0.2486 0.2510 0.5093; 0.2599 0.5051 0.7789; 0.2443 0.7424 0.0355; 0.2366 0.7378 0.5199; 0.4940 0.0031 0.0251; 0.4838 0.9980 0.5248; 0.5186 0.2408 0.2763; 0.5186 0.2371 0.7789; 0.4907 0.5088 0.0298; 0.5189 0.7466 0.2723; 0.5091 0.7388 0.7746; 0.7656 0.0047 0.2797; 0.7648 0.0034 0.7801; 0.7476 0.2398 0.0310; 0.7344 0.2441 0.5342; 0.7641 0.5065 0.2791; 0.7544 0.5030 0.7772; 0.7445 0.7467 0.0276; 0.7339 0.7468 0.5313", "Si": "0.2520 0.4905 0.2644", "O": "0.1475 0.1533 0.1531; 0.1039 0.1275 0.4005; 0.1446 0.1138 0.6447; 0.1302 0.1355 0.8934; 0.1634 0.3757 0.3400; 0.0815 0.3550 0.6191; 0.1535 0.3874 0.9183; 0.1517 0.5837 0.1687; 0.0852 0.6381 0.4235; 0.1368 0.6102 0.6615; 0.1090 0.6351 0.9145; 0.0980 0.8430 0.1328; 0.1653 0.8648 0.3750; 0.0817 0.8523 0.6196; 0.1708 0.8667 0.8770; 0.4007 0.1464 0.1428; 0.3525 0.1109 0.3992; 0.3953 0.1412 0.6443; 0.3713 0.1310 0.8965; 0.3249 0.4133 0.1328; 0.3996 0.3508 0.3766; 0.3199 0.3937 0.6242; 0.4102 0.3818 0.8776; 0.4027 0.6559 0.1378; 0.3223 0.5937 0.3750; 0.3803 0.6437 0.6482; 0.3583 0.6307 0.9002; 0.3321 0.9096 0.1135; 0.4104 0.8698 0.3759; 0.3250 0.8988 0.6152; 0.4248 0.8939 0.8666; 0.6474 0.1093 0.1479; 0.6079 0.1111 0.4009; 0.6417 0.1052 0.6510; 0.6194 0.1085 0.9015; 0.5908 0.3577 0.1235; 0.6671 0.3575 0.3742; 0.5867 0.3476 0.6314; 0.6718 0.3513 0.8769; 0.6502 0.6088 0.1430; 0.6074 0.6163 0.3901; 0.6409 0.6141 0.6520; 0.6055 0.6071 0.8979; 0.5874 0.8551 0.1185; 0.6684 0.8590 0.3722; 0.5753 0.8491 0.6185; 0.6728 0.8480 0.8673; 0.8912 0.1344 0.1573; 0.8577 0.1445 0.4030; 0.8932 0.1403 0.6522; 0.8658 0.1421 0.8988; 0.8683 0.3807 0.1302; 0.9175 0.4029 0.3788; 0.8278 0.3985 0.6215; 0.9190 0.3988 0.8637; 0.8987 0.6329 0.1487; 0.8476 0.6433 0.3972; 0.8870 0.6450 0.6528; 0.8600 0.6307 0.9026; 0.8372 0.8851 0.1306; 0.9230 0.9057 0.3709; 0.8277 0.9038 0.6129; 0.9153 0.8925 0.8630"}}, "notes_on_the_results": {"doubts": ["On the route with the layers changing roles, in r²SCAN+rVV10, r²SCAN, PBEsol and LDA, an atom ends on another site than its own, as when it fills a vacancy. That hop is part of the route's energies and of the charge that it moves.", "In LDA the band with the layers changing roles settled on another way than in r²SCAN+rVV10, so its top (42.7 meV per formula unit) isn't counted as this route's barrier.", "r²SCAN+rVV10 found no saddle near the free path's top, which was only relaxed across PET-MAD's path, and wasn't relaxed in other functionals.", "The free path's top lies at 2.25 eV a cell in PET-MAD and 1.05 in r²SCAN+rVV10, where an atom has moved 0.77 Å from the path. So the search is a poor guide here, and it wasn't tested that this saddle still joins the two states."]}, "run_times": ["tighter r²SCAN+rVV10 relaxations of the phases in our DFT code, 13 runs (95 atoms): 55 to 157 s each on 8 vCPUs (AMD EPYC, Intel Xeon).", "one route's r²SCAN+rVV10 relaxations and elastic bands in our DFT code, with starts and steps from PET-MAD, 5 runs (95 atoms): 744 to 1,458 s each on 8 vCPUs (AMD EPYC, Intel Xeon).", "a search for paths with PET-MAD, and its r²SCAN+rVV10 saddles in our DFT code, 2 runs (95 atoms): 1,962 to 2,967 s each on 16 vCPUs (Intel Xeon).", "r²SCAN+rVV10 single points in our DFT code, with a search for lower electronic states and Bader charges (95 atoms): 2,750 s on 8 vCPUs (Intel Xeon).", "the phases, bands and saddle relaxed again in r²SCAN, in our DFT code, with steps from PET-MAD (95 atoms): 3,872 s on 8 vCPUs (Intel Xeon).", "tighter r²SCAN relaxations of the phases in our DFT code (95 atoms): 1,448 s on 8 vCPUs (Intel Xeon).", "r²SCAN single points in our DFT code, with a search for lower electronic states (95 atoms): 649 s on 8 vCPUs (AMD EPYC).", "the phases, bands and saddle relaxed again in PBEsol, in our DFT code, with steps from PET-MAD (95 atoms): 1,704 s on 8 vCPUs (AMD EPYC).", "tighter PBEsol relaxations of the phases in our DFT code (95 atoms): 357 s on 8 vCPUs (Intel Xeon).", "PBEsol single points in our DFT code, with a search for lower electronic states (95 atoms): 187 s on 8 vCPUs (AMD EPYC).", "the phases, bands and saddle relaxed again in LDA, in our DFT code, with steps from PET-MAD (95 atoms): 4,195 s on 8 vCPUs (AMD EPYC).", "tighter LDA relaxations of the phases in our DFT code (95 atoms): 395 s on 8 vCPUs (Intel Xeon).", "LDA single points in our DFT code, with a search for lower electronic states (95 atoms): 196 s on 8 vCPUs (AMD EPYC).", "HSE06 single points in our DFT code, with a search for lower electronic states (95 atoms): 3,183 s on 16 vCPUs (AMD EPYC).", "r²SCAN+rVV10 single points in our DFT code, with a search for lower electronic states and Berry phases (95 atoms): 3,168 s on 8 vCPUs (Intel Xeon).", "r²SCAN single points in our DFT code, with a search for lower electronic states and Berry phases (95 atoms): 2,845 s on 8 vCPUs (AMD EPYC).", "PBEsol single points in our DFT code, with a search for lower electronic states and Berry phases (95 atoms): 431 s on 8 vCPUs (AMD EPYC).", "LDA single points in our DFT code, with a search for lower electronic states and Berry phases (95 atoms): 1,193 s on 8 vCPUs (Intel Xeon).", "r²SCAN+rVV10 single points in our DFT code, with a search for lower electronic states, 3 runs (95 atoms): 271 to 485 s each on 8 vCPUs (AMD EPYC, Intel Xeon).", "HSE06 single points in our DFT code, with a search for lower electronic states, 2 runs (95 atoms): 14 to 83 s each on one H100."]}